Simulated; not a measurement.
{"formula": "Ti3Ge", "space_group": "I-4", "property": "dilute substitutional solute", "of": {"solute": "V"}, "method": {"name": "r²SCAN supercell, relaxed in a fixed cell and corrected for its strain", "program": "dft", "known_error": "In pure non-magnetic metals, plain r²SCAN missed 22 measured heats of solution by 0.13 eV on average and up to 0.5, 32 changes of volume by 0.6 Å³ and up to 3.8, with transition metals' the worst, and 18 bindings with a vacancy by 0.07 eV and up to 0.2, and all three heats at saturation were 0.3 to 0.7 eV too high; no compound was checked; no magnet was checked in this functional."}, "notes": ["One atom of V took the place of one of Ti or Ge in an antiferromagnetic supercell of 48 atoms that repeats every 10.2 Å, and the atoms were relaxed in the fixed cell. Each of four unlike sites was calculated.", "An element's sites are numbered in the order in which the structure lists them.", "The remaining notes are on the crystal's structure and ground state.", "A real form can lie above another if it is made at high pressure or temperature. DFT can also misrank two forms, as r²SCAN puts rutile above anatase, and hcp Co above bcc."], "caution": "The crystal's structure or ground state is in some doubt; see the notes after the results.", "values": {"heat_of_solution_from_its_element_eV": null, "heat_of_solution_at_saturation_eV": null, "change_of_volume_Å3_per_solute_atom": null}, "structure": {"cell": {"a": 10.205, "c": 5.143}, "sites": [["Ti", "8g", 0.0281, 0.1449, 0.2312], ["Ti", "8g", 0.0833, 0.6073, 0.0357], ["Ti", "8g", 0.1843, 0.7172, 0.4933], ["Ge", "8g", 0.037, 0.2081, 0.7262]], "relaxed_in": "r²SCAN", "starting_structure": "a calculated one from the Materials Project"}, "ground_state": {"method": "r²SCAN", "program": "dft", "energy_above_hull_meV_per_atom": 16, "magnetic_order": "antiferromagnetic", "kind_of_order_is_decided_in_this_method": false}, "notes_on_the_results": {"notes": ["With the V on Ti3, a check fails. It changes the moments of atoms over 5.1 Å away by up to 0.7 μB, so the supercell has left the crystal's magnetic state. With the V on Ti2, a check fails. It changes the moments of atoms over 5.1 Å away by up to 0.3 μB, so the supercell has left the crystal's magnetic state. With the V on Ti1, a check fails. It changes the moments of atoms over 5.1 Å away by up to 0.4 μB, so the supercell has left the crystal's magnetic state. With the V on Ge, a check fails. It changes the moments of atoms over 5.1 Å away by up to 0.5 μB, so the supercell has left the crystal's magnetic state. So the numbers below are only as calculated, and none counts as a value.", "Its heat of solution on Ti3 is 0.18 eV, counted from bcc V (space group Im-3m). That is for the growth of the host that favours the solute most, with a chemical potential, counted from the element at 0 K, of 0.00 eV for Ti, in equilibrium with elemental Ti. The heat would be 0.19 eV on Ti2, 0.46 eV on Ti1 and 0.75 eV on Ge, in the growth that favours each. At saturation the heat on Ti3 is 0.20 eV, with chemical potentials, counted from the elements at 0 K, of −0.02 eV for V and 0.00 eV for Ti, in equilibrium with elemental Ti and solid TiV₂ from Alexandria. That heat depends on how stable solid TiV₂ really is, for which only a predicted structure was used. The higher the heat at saturation, the less dissolves.", "With the V on Ti3, relaxing moves the nearest atoms: 3 Ge by 0.02 Å inwards on average; 7 Ti by 0.02 Å inwards on average. The V stays on the site, and as nearest neighbours has 3 Ge at 2.57 to 2.75 Å and 7 Ti at 2.77 to 3.00 Å. By the cell's stress and the host's bulk modulus, each atom of V would shrink the crystal by 2.7 Å³, or 16% of a mean atom's volume. The V has a moment of 1.60 μB. A real solute's may fluctuate or be screened, which this calculation can't show, and its size and heat depend on it. The cell has a net moment of 0.75 μB, against the solute's.", "No site between the atoms was calculated. Each cell was relaxed again after the V had been pushed 0.3 Å off its place, so that no symmetry could hold it. That gained no more than 0.02 eV. A lower form may still have been missed. Zero-point motion and the entropy of vibrations are left out.", "The remaining notes are on the crystal's structure and ground state.", "Another structure of this formula, one built by analogy in space group P4_2/n, lies 10 meV per atom below the crystal.", "The magnetic order is undecided, since the lowest states are too close to rank with confidence. DFT often gives a metal weak moments that the real one lacks, so this one's may not be real."]}, "run_times": {"this_property": ["Choice of a supercell: 2 s on 16 vCPUs (AMD EPYC).", "r²SCAN single point (16 atoms, 600 k-points, spin-polarised): 5.0 min on 16 vCPUs (AMD EPYC).", "r²SCAN single point, 14 runs (spin-polarised): from 2.8 min (48 atoms, 3×3×3 k-mesh) to 21 min (48 atoms, 200 k-points) on 16 vCPUs (AMD EPYC), summing to 2.0 h.", "r²SCAN relaxation in a fixed cell, 12 runs (48 atoms, 3×3×3 k-mesh, spin-polarised): from 4.8 min (4 steps) to 15 min (6 steps) on 16 vCPUs (AMD EPYC), summing to 90 min.", "Together these used 58 vCPU-hours.", "Its runs, timed or not, include those on the perfect crystal, but not any shared ones behind its elements' energies and its competing phases."]}}